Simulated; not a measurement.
{"formula": "CsSnF3", "space_group": "Pnma", "property": "Raman spectrum", "method": {"name": "harmonic modes at Γ, from force constants, Born charges and Raman tensors by perturbation theory in r²SCAN, with Placzek's formula for a powder's areas at 532 nm and 300 K, off resonance", "program": "The DFT code, with our own scripts for the modes, their symmetries and their areas", "known_error": "In our tests on 40 insulators, half of 110 measured Raman lines were met within 1.4%, and nine in ten within 7%; the line of largest area was the one that is measured strongest in 8 of 10 crystals (whose spectra we took from memory), and no efficiency was set against a measured one."}, "notes": ["Strongest means of largest area. Widths aren't calculated, and a narrow line may stand taller.", "Only a few kinds of bond are examined in naming a mode's motion, so it may also stretch others.", "The values leave out spin–orbit coupling.", "The remaining notes are on the crystal's structure and ground state.", "The gap of a halide in r²SCAN is typically 25 to 35% too narrow, by our tests."], "caution": "Some of these results are doubtful; see the notes after them.", "values": {"lines_allowed_by_symmetry": 30, "strongest_line_cm-1": 52, "strongest_line_percent_of_area": 16, "strongest_line_efficiency_1e-9_per_cm_per_sr": 35, "total_efficiency_1e-9_per_cm_per_sr": 220, "lines": [{"frequency_cm-1": 17, "symmetry": "B1g", "area_percent_of_strongest": null, "kinetic_energy_and_motion": "Cs 43%, Sn 40%, F 17%"}, {"frequency_cm-1": 24, "symmetry": "Ag", "area_percent_of_strongest": null, "kinetic_energy_and_motion": "Cs 44%, Sn 38%, F 18%"}, {"frequency_cm-1": 33, "symmetry": "B2g", "area_percent_of_strongest": null, "kinetic_energy_and_motion": "Cs 48%, Sn 37%, F 15%"}, {"frequency_cm-1": 43, "symmetry": "B3g", "area_percent_of_strongest": null, "kinetic_energy_and_motion": "Cs 71%, Sn 23%"}, {"frequency_cm-1": 44, "symmetry": "Ag", "area_percent_of_strongest": null, "kinetic_energy_and_motion": "Cs 46%, Sn 41%"}, {"frequency_cm-1": 52, "symmetry": "B3g", "area_percent_of_strongest": 100, "kinetic_energy_and_motion": "Sn 59%, F 30%"}, {"frequency_cm-1": 54, "symmetry": "B2g", "area_percent_of_strongest": 3, "kinetic_energy_and_motion": "Sn 60%, Cs 23%, F 17%"}, {"frequency_cm-1": 67, "symmetry": "B1g", "area_percent_of_strongest": 23, "kinetic_energy_and_motion": "Sn 53%, Cs 46%"}, {"frequency_cm-1": 69, "symmetry": "B2g", "area_percent_of_strongest": 44, "kinetic_energy_and_motion": "Cs 71%, Sn 25%"}, {"frequency_cm-1": 71, "symmetry": "Ag", "area_percent_of_strongest": 20, "kinetic_energy_and_motion": "Cs 34%, Sn 34%, F 32%"}, {"frequency_cm-1": 76, "symmetry": "B3g", "area_percent_of_strongest": 29, "kinetic_energy_and_motion": "F 68%, Cs 16%, Sn 15%; stretches Sn–F"}, {"frequency_cm-1": 82, "symmetry": "B1g", "area_percent_of_strongest": 44, "kinetic_energy_and_motion": "F 85%; stretches Sn–F"}, {"frequency_cm-1": 86, "symmetry": "Ag", "area_percent_of_strongest": 1, "kinetic_energy_and_motion": "Cs 63%, Sn 21%, F 16%"}, {"frequency_cm-1": 89, "symmetry": "B2g", "area_percent_of_strongest": 16, "kinetic_energy_and_motion": "Cs 37%, F 33%, Sn 29%"}, {"frequency_cm-1": 98, "symmetry": "Ag", "area_percent_of_strongest": 13, "kinetic_energy_and_motion": "F 82%"}, {"frequency_cm-1": 114, "symmetry": "B2g", "area_percent_of_strongest": 1, "kinetic_energy_and_motion": "F 79%, Cs 18%"}, {"frequency_cm-1": 127, "symmetry": "B2g", "area_percent_of_strongest": "<1", "kinetic_energy_and_motion": "F 94%"}, {"frequency_cm-1": 128, "symmetry": "Ag", "area_percent_of_strongest": 71, "kinetic_energy_and_motion": "F 86%"}, {"frequency_cm-1": 158, "symmetry": "B3g", "area_percent_of_strongest": 14, "kinetic_energy_and_motion": "F 96%"}, {"frequency_cm-1": 160, "symmetry": "B1g", "area_percent_of_strongest": 8, "kinetic_energy_and_motion": "F 98%"}, {"frequency_cm-1": 182, "symmetry": "Ag", "area_percent_of_strongest": 29, "kinetic_energy_and_motion": "F 97%"}, {"frequency_cm-1": 189, "symmetry": "B2g", "area_percent_of_strongest": 2, "kinetic_energy_and_motion": "F 98%"}, {"frequency_cm-1": 232, "symmetry": "B1g", "area_percent_of_strongest": "<1", "kinetic_energy_and_motion": "F 99%; stretches Sn–F"}, {"frequency_cm-1": 234, "symmetry": "B3g", "area_percent_of_strongest": 5, "kinetic_energy_and_motion": "F 99%; stretches Sn–F"}, {"frequency_cm-1": 235, "symmetry": "Ag", "area_percent_of_strongest": 12, "kinetic_energy_and_motion": "F 84%, Sn 16%"}, {"frequency_cm-1": 244, "symmetry": "B2g", "area_percent_of_strongest": 3, "kinetic_energy_and_motion": "F 87%"}, {"frequency_cm-1": 424, "symmetry": "Ag", "area_percent_of_strongest": 74, "kinetic_energy_and_motion": "F 86%; stretches Sn–F"}, {"frequency_cm-1": 445, "symmetry": "B2g", "area_percent_of_strongest": 43, "kinetic_energy_and_motion": "F 87%; stretches Sn–F"}, {"frequency_cm-1": 458, "symmetry": "Ag", "area_percent_of_strongest": 74, "kinetic_energy_and_motion": "F 85%; stretches Sn–F"}, {"frequency_cm-1": 485, "symmetry": "B2g", "area_percent_of_strongest": 11, "kinetic_energy_and_motion": "F 85%; stretches Sn–F"}], "optical_modes_by_where_symmetry_allows_them": {"Raman": "10Ag + 5B1g + 10B2g + 5B3g", "infrared": "9B1u + 4B2u + 9B3u", "neither Raman nor infrared": "5Au"}, "mean_electronic_permittivity": 2.69}, "structure": {"cell": {"a": 6.824, "b": 4.467, "c": 14.676}, "sites": [["Cs", "4c", 0.0408, 0.25, 0.1453], ["Sn", "4c", 0.451, 0.25, 0.8873], ["F", "4c", 0.0965, 0.25, 0.3663], ["F", "4c", 0.1879, 0.25, 0.9522], ["F", "4c", 0.2936, 0.25, 0.7688]], "relaxed_in": "r²SCAN", "starting_structure": "a measured one from the Crystallography Open Database"}, "ground_state": {"method": "r²SCAN", "program": "dft", "energy_above_hull_meV_per_atom": 10, "magnetic_order": "none"}, "notes_on_the_results": {"notes": ["Its lines under 50 cm⁻¹ aren't counted among the strongest, in the shares or in the efficiencies. They lie close to the laser's own line, and their areas go nearly as the inverse square of an unsure frequency. As calculated, and in percent of the strongest line above 50 cm⁻¹, those areas are 6 at 17, 23 at 24, 48 at 33, 33 at 43 and 68 at 44 cm⁻¹.", "The line at 458 cm⁻¹ is 74% as strong as the strongest, so the calculation's error could make them change places.", "In the vibration at 52 cm⁻¹, with the largest move of an atom taken as 0.1 Å, the first-order changes of length include −0.02 to +0.02 Å for Sn–F (2.03 to 2.28 Å long, and changing most at 2.28) and −0.08 to +0.08 Å for Cs–F (3.01 to 3.43 Å long, and changing most at 3.43).", "For the three strongest lines above 50 cm⁻¹, the sites with at least 15% of the kinetic energy are: Sn (59%) in the B3g line at 52 cm⁻¹; F2 (73%) in the Ag line at 458 cm⁻¹; F3 (73%) in the Ag line at 424 cm⁻¹. An element's sites are numbered in the structure's order.", "The lowest frequency is too near zero to tell whether the crystal would distort, since for such a vibration a real one under 20 cm⁻¹ can't be told from an imaginary one.", "A separate calculation of its harmonic spectrum, by frozen waves, found no imaginary mode at its own wavevectors.", "The remaining notes are on the crystal's structure and ground state.", "The crystal's relaxation began in space group P2_1/c with 20 atoms in the primitive cell, and ended within 0.03 Å of the higher symmetry of space group Pnma."]}, "run_times": {"this_property": ["r²SCAN DFPT Γ-point phonons, permittivity and Born charges with their ground state (20 atoms, 24 k-points, further k-points of its own for the field's response): 2.2 min on 16 vCPUs (Intel Xeon).", "r²SCAN DFPT Raman tensors and χ⁽²⁾ with their ground state (20 atoms, 8 k-points, 54-point k-mesh for the density and further k-points of its own for the field's response): 7.7 min on 16 vCPUs (Intel Xeon).", "Together these used 2.7 vCPU-hours."]}}